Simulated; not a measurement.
{"formula": "Cu3AsS4", "space_group": "P-43m", "property": "lattice thermal conductivity", "of": {"temperature_K": 600}, "method": {"name": "the phonons' Boltzmann equation with three-phonon, four-phonon and isotope scattering but none by electrons, and wave-like tunnelling between branches, on forces from r²SCAN", "program": "The DFT code, phono3py 4.13 and FourPhonon 1.3, with our own scripts for the force constants", "known_error": "In our tests near 300 K, some in PBEsol, crystals that were too anharmonic for this method or had imaginary modes came out at 0.3 to 4 times the measured value."}, "notes": ["The crystal is taken as perfectly ordered, and any mixing of its elements on one kind of site, as in a solid solution, would usually lower the conductivity, and greatly if their masses differ widely.", "In r²SCAN the crystal has no gap, or one of under 0.1 eV. Heat that electrons carry, which is most of a good metal's, is left out, and so is their scattering of phonons. In our test, InAs, InSb and black phosphorus, whose calculated gaps are under 0.1 eV, came within 13% of their measured conductivities. Cu, TiC and θ-TaN came within 15% of the lattice's part in published calculations that have that scattering, but W was 4 times as high. Al was about 2 to 3.5 times as high as published even without it. TiN, HfN, TaC and NbC, which were checked for their high values, were 4 to 9 times as high as published lattice parts.", "The supercells' electrons are smeared by 0.2 eV, which weakens any anomaly that comes from the Fermi surface.", "Wavevectors q are in the reciprocal axes of the conventional cell.", "The remaining notes are on the crystal's structure and ground state.", "A real form can lie above another if it is made at high pressure or temperature. DFT can also misrank two forms, as r²SCAN puts rutile above anatase, and hcp Co above bcc.", "r²SCAN puts Cu's and Ag's filled d levels too high, so such a compound's gap is typically 0.6 to 1.1 eV too narrow, and can close."], "caution": "Some of these results are doubtful; see the notes after them.", "structure": {"cell": {"a": 5.259}, "sites": [["Cu", "3c", 0, 0.5, 0.5], ["As", "1a", 0, 0, 0], ["S", "4e", 0.2525, 0.2525, 0.2525]], "relaxed_in": "r²SCAN", "starting_structure": "a calculated one from the Materials Project"}, "values": {"conductivity_W_per_m_K": null}, "ground_state": {"method": "r²SCAN", "program": "dft", "energy_above_hull_meV_per_atom": 37, "magnetic_order": "none"}, "notes_on_the_results": {"notes": ["The conductivity isn't settled, since in displacements as large as thermal motion's at 600 K the cubic forces are 34.7% of the harmonic ones, and we trust force constants of the lattice at rest only up to 30%. Its phonons' widths are on average 6.9% of their frequencies. The fitted force constants give no imaginary phonon.", "The solution itself came to 2.28 W/(m K), as a mean over directions. That and the figures below may be far off, and count as no values. In our tests, crystals that were too anharmonic mostly came out at 0.4 to 0.9 times their measured conductivities, but CuI at 4 times. The force constants were fitted to the forces in 78 randomly displaced supercells, without the long-range forces of Born charges, which need a gap.", "The heat capacity is 2.23 MJ/(m³ K). In displacements as large as classical thermal motion's, the cubic forces are 35% of the harmonic ones. The strongest bonds set that figure, which says little of a loosely held atom. Over all the modes, most of which carry little heat, the phonons' widths are on average 6.9% of their frequencies. Four-phonon collisions make 22% of the scattering of those that carry the heat.", "Half of the heat is carried by phonons below 48 cm⁻¹, and nine tenths below 105, in a spectrum that reaches 328 and whose widest gap runs from 166 to 224. Half is carried by free paths of over 19 nm, in modes that hold 0.92% of the heat capacity. Half is carried by phonons that are faster than 2.3 km/s, and half by those that live longer than 7.8 ps. These medians follow whichever modes still carry the heat, so more scattering can raise them.", "By frequency, in steps of 20 cm⁻¹ from zero, the shares of the heat are 9, 26, 32, 14, 8, 4 and 3%, with 4% above 140. By branch, counted from the lowest at each wavevector, the first 6 carry 32, 19, 29, 1, 2 and 3%, and the other 18 together 14%.", "These are the 8 modes with the largest shares of the heat on this mesh of 1,331 wavevectors, each with its number of equivalent wavevectors, its frequency, speed and lifetime, and their joint share: branch 3 at q = (1/11, 0, 0), ×6, 28 cm⁻¹, 4.8 km/s, 46 ps, 12.4%; branch 3 at q = (1/11, 1/11, 0), ×12, 43 cm⁻¹, 5.0 km/s, 11 ps, 5.8%; branch 1 at q = (1/11, 1/11, 0), ×12, 17 cm⁻¹, 2.0 km/s, 58 ps, 4.8%; branch 3 at q = (2/11, 1/11, 0), ×24, 64 cm⁻¹, 4.6 km/s, 5.2 ps, 3.4%; branch 1 at q = (2/11, 1/11, 0), ×24, 30 cm⁻¹, 2.7 km/s, 12 ps, 2.8%; branch 3 at q = (2/11, 0, 0), ×6, 55 cm⁻¹, 4.6 km/s, 14 ps, 2.5%; branch 3 at q = (1/11, 1/11, 1/11), ×8, 53 cm⁻¹, 5.1 km/s, 7.9 ps, 2.4%; branch 1 at q = (3/11, 2/11, 1/11), ×48, 45 cm⁻¹, 2.0 km/s, 10 ps, 2.4%. The modes nearest Γ also stand for the longer waves that the mesh misses, so their shares, and those of the lowest frequencies, depend on the mesh. The four-phonon rates are sampled at random, so the lifetime and share of a mode that is scattered mostly that way can be far off.", "It would be 30% higher without four-phonon scattering, the same with one isotope of each element, and the same by relaxation times. Tunnelling between modes gives 11% of it, or 0.25 W/(m K), which is left out of the shares of the heat above. Our own correction for the longest sound waves, which phono3py's mesh samples poorly, gives 12% of the conductivity. In grains of 100 nm, whose walls scatter every phonon, it is 1.74 W/(m K), or 76% as much. Of the heat in those grains, tunnelling aside, half is carried below 55 cm⁻¹ and nine tenths below 118, and the lowest three branches carry 74%. Tunnelling isn't calculated again for the mean values without four-phonon scattering, with one isotope of each element and in grains, but is held at 0.25 W/(m K).", "By the fitted force constants, the lowest optical mode at Γ is 82 cm⁻¹, with 85% of its kinetic energy on Cu and 15% on S; and the lowest mode of the waves that double the cell, at R, is 65 cm⁻¹, with 75% of its kinetic energy on Cu and 25% on S.", "At 600 K its phonons are strongly damped. Heat then also shifts their frequencies, which is left out, and can change the value by a third or more.", "A separate calculation of its harmonic spectrum, by frozen waves, found no imaginary mode at its own wavevectors.", "The remaining notes are on the crystal's structure and ground state.", "Another structure of this formula, one built by analogy with a form of Cu₃SbS₄, in space group I-42m, lies 14 meV per atom below the crystal."]}, "run_times": {"this_property": ["Drawing of randomly displaced supercells: 1 s on 4 vCPUs (AMD EPYC).", "r²SCAN single point, 82 runs: from 13 s (24 atoms, 48 k-points) to 66 s (40 atoms, 60 k-points) on 16 vCPUs, summing to 38 min.", "phono3py and FourPhonon, phonon Boltzmann transport with three-phonon scattering and randomly sampled four-phonon processes, after a fit of force constants to given forces (8 atoms, 1,331 three-phonon q-points): 56 s on 16 vCPUs (AMD EPYC).", "Together these used 10 vCPU-hours."]}}